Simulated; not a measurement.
{"formula": "BeTe", "space_group": "F-43m", "property": "the gap in a hybrid whose share of exact exchange follows the crystal's screening", "method": {"name": "a dielectric-dependent hybrid, starting from the crystal as relaxed in r²SCAN", "program": "dft", "run_in": "DD-r²SCANH with spin–orbit coupling", "in_general": "DD-r²SCANH is r²SCAN with a share 1/ε∞ of exact exchange at every range. Elements beyond Ni bring spin–orbit coupling, except beside some lanthanides. Zero-point motion, narrowing wide gaps by up to 1 eV, is omitted. Allowing for both, over 39 solids (Riemelmoser et al., 2026, Nat. Commun. 17, 8323) its mean error was 0.1 eV for gaps under 4.5 eV and 0.4 above. HSE06 rivals it only below 2 eV. The DFT code gives the permittivity and the levels, and our own scripts find the band edges among them.", "caveats": ["This hybrid has no fitted number, but its authors chose r²SCAN as its base by agreement with measured band gaps, and this crystal may have been among those compared."]}, "notes": ["The DFT code calculated the crystal as relaxed in r²SCAN, with no atom moved, in the dielectric-dependent hybrid DD-r²SCANH, which here is r²SCAN with 14.5% exact exchange at every range.", "That share is the inverse of the electronic permittivity, which by perturbation theory in r²SCAN is 6.88."], "structure": {"cell": {"a": 5.658}, "sites": [["Be", "4a", 0, 0, 0], ["Te", "4c", 0.25, 0.25, 0.25]], "relaxed_in": "r²SCAN", "starting_structure": "a calculated one from the Materials Project"}, "values": {"band_gap_by_DD-r²SCANH_in_eV": 2.75, "excess_of_the_least_direct_gap_over_the_band_gap_by_DD-r²SCANH_in_eV": 1.73, "electronic_permittivity_by_r²SCAN": 6.88}, "notes_on_the_results": {"notes": ["Band gap in DD-r²SCANH, with spin–orbit coupling: 2.75 eV, indirect, from Γ to X. The least direct gap is 4.47 eV, at Γ. Without the coupling the band gap is 3.05 eV."]}, "run_times": {"this_calculation": ["r²SCAN DFPT permittivity and Born charges with their ground state (2 atoms, 6×6×6 k-mesh, 6×6×6 k-mesh for the field's response in a reduced basis): 14 s on 4 vCPUs (Intel Xeon 6975P-C).", "r²SCAN-based global hybrid single point (2 atoms, 6×6×6 k-mesh): 4 s on 16 vCPUs (Intel Xeon).", "r²SCAN-based global hybrid+SOC single point (2 atoms, 6×6×6 k-mesh): 9 s on 16 vCPUs (AMD EPYC).", "Together these used 4.4 vCPU-minutes."]}}